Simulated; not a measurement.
{"formula": "Na2Pb(SeO4)2", "space_group": "R-3m", "property": "refractive index and optical absorption", "method": {"name": "r²SCAN with spin–orbit coupling, by independent particles, with the shift that would give HSE06's gap without the coupling, and without excitons, local fields or phonons", "program": "dft", "known_error": "In our tests it missed 15 measured gaps of compounds of Tl, Pb or Bi by 0.4 eV on average, mostly too low, and eight refractive indices were 4% too high."}, "notes": ["Each transition is smeared by 0.1 eV, which limits how well an onset is placed.", "The remaining notes are on the crystal's structure and ground state.", "The gap in r²SCAN is typically 20 to 30% too narrow, by our tests.", "With spin–orbit coupling a gap in r²SCAN is usually too narrow, so it needn't be nearer the real one than the gap without."], "values": {"refractive_index_at_long_wavelengths": 1.82, "electronic_permittivity": 3.33, "refractive_index_at_589_nm": 1.86, "birefringence_at_long_wavelengths": 0.005, "birefringence_at_589_nm": 0.003, "abbe_number": 36, "onset_of_direct_absorption_at_1_per_μm_eV": 5.47, "onset_above_band_gap_eV": 0.68, "onset_of_direct_absorption_at_10_per_μm_eV": 5.47, "direct_absorption_at_589_nm_per_μm": 0, "efficiency_of_an_ideal_solar_cell_0.5_μm_thick_by_direct_absorption_percent": 0.0}, "structure": {"cell": {"a": 5.579, "c": 19.762}, "sites": [["Na", "6c", 0, 0, 0.1986], ["Pb", "3a", 0, 0, 0], ["Se", "6c", 0, 0, 0.4054], ["O", "6c", 0, 0, 0.3223], ["O", "18h", 0.1609, 0.8391, 0.5667]], "relaxed_in": "r²SCAN", "starting_structure": "a calculated one, made by putting other elements into a structure from the Materials Project or the Crystallography Open Database and relaxing it with the learned potential PET-OMat"}, "ground_state": {"method": "r²SCAN", "program": "dft", "energy_above_hull_meV_per_atom": 22, "magnetic_order": "none"}, "notes_on_the_results": {"notes": ["Every transition is moved up by 1.02 eV, which without the coupling would make the least direct gap 5.67 eV, as in HSE06. The coupling narrows r²SCAN's least direct gap by 0.20 eV, to 4.45 eV, which the shift makes 5.47 eV. It narrows r²SCAN's band gap by 0.22 eV, and the same change turns the 5.01 eV in HSE06 into 4.79 eV.", "Up to 12 eV, the mean ε₂, smoothed by 0.1 eV, has 6 peaks, of which the lowest in energy and the most prominent are 3.0 at 5.6 eV, 3.8 at 6.9 eV, 3.2 at 9.0 eV and 4.5 at 10.4 eV.", "Without the coupling, by the same functional and shift, absorption would reach 1 per μm at 5.67 eV, which is 0.66 eV above its band gap of 5.01 eV; the index at 589 nm would be 1.84; the Abbe number would be 39.4; a film's efficiency would be 0.0%."]}, "run_times": {"this_property": ["r²SCAN single point, 2 runs (13 atoms): 11 s (4×4×4 k-mesh) and 19 s (245 k-points) on 4 vCPUs (Intel Xeon).", "HSE06 single point with band energies (13 atoms, 36 k-points, bands at 3 k-points): 30 s on 16 vCPUs (Intel Xeon).", "r²SCAN+SOC single point with band energies (13 atoms, 4×4×4 k-mesh, with a search for the band edges over many further k-points): 9 s on 16 vCPUs (Intel Xeon).", "r²SCAN+SOC single point with independent-particle optics (13 atoms, 128 k-points, 8,192-point k-mesh for the optics, 190 bands): 11 min on 16 vCPUs (Intel Xeon).", "r²SCAN single point with independent-particle optics (13 atoms, 128 k-points, 8,192-point k-mesh for the optics, 95 bands): 66 s on 16 vCPUs (Intel Xeon).", "r²SCAN single point with independent-particle optics (13 atoms, 108 k-points, 95 bands, k·p interpolation between the k-points): 85 s on 4 vCPUs (Intel Xeon).", "Together these used 3.6 vCPU-hours."]}}